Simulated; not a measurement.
{"formula": "RbZnCl3", "space_group": "Cmc2_1", "property": "band gap", "method": {"name": "HSE06, without phonons or spin–orbit coupling, but for the values that name the coupling", "program": "dft"}, "caution": "The crystal's structure or ground state is in some doubt; see the notes after the results.", "structure": {"cell": {"a": 7.265, "b": 12.688, "c": 5.943}, "sites": [["Rb", "4a", 0, 0.1362, 0], ["Zn", "4a", 0, 0.4282, 0.1207], ["Cl", "4a", 0, 0.3992, 0.5062], ["Cl", "8b", 0.2327, 0.1384, 0.5065]], "relaxed_in": "r²SCAN+rVV10", "starting_structure": "a calculated one from the Open Quantum Materials Database"}, "values": {"band_gap_eV": 5.85, "gap_type": "direct", "valence_top_at": "Γ", "conduction_bottom_at": "Γ", "least_direct_gap_eV": 5.85, "band_gap_with_spin_orbit_eV": 5.84}, "ground_state": {"method": "r²SCAN+rVV10", "program": "dft", "energy_above_hull_meV_per_atom": 5, "band_gap_eV": 4.98, "magnetic_order": "none"}, "notes_on_the_results": {"notes": ["The gap with spin–orbit coupling is HSE06's, less the 0.01 eV that the coupling takes from the gap in r²SCAN on this structure.", "The remaining notes are on the crystal's structure and ground state.", "The crystal's relaxation moved far from the starting structure.", "The crystal's relaxation began in space group P2_1 with 10 atoms in the primitive cell, and ended within 0.03 Å of the higher symmetry of space group Cmc2_1."], "on_the_method": {"known_error": "In our tests on ten ionic halides to which it gave 4 to 6 eV, HSE06 was 1.1 to 2.6 eV narrower than the measured band gap."}}, "run_times": {"this_property": ["HSE06 single point with band energies (10 atoms, 24 k-points, bands at 4 k-points): 15 s on 16 vCPUs (AMD EPYC).", "r²SCAN single point, 2 runs (10 atoms): 6 s (32 k-points) and 10 s (150 k-points) on 4 vCPUs.", "r²SCAN single point with band energies, 2 runs (10 atoms, 32 k-points): 6 s (bands at 5 k-points) and 17 s (bands at 87 k-points) on 4 vCPUs.", "r²SCAN+SOC single point with band energies (10 atoms, 32 k-points, with a search for the band edges over many further k-points): 75 s on 16 vCPUs (Intel Xeon).", "Together these used 27 vCPU-minutes.", "Of these, the runs added for a study of the band edges with spin–orbit coupling (methods run: r²SCAN, r²SCAN+SOC) used 23 vCPU-minutes.", "A calculation may also rest on runs that weren't added for it."]}}